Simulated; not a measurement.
{"step": "Si2Cl6* → 2 SiCl3*", "face": "CoSi₂(110)", "about": "Part of a network of reactions for the thermal atomic layer deposition of CoSi2 on itself. The slab was cut from the crystal at rev-vdW-DF2's lattice (a = 5.349 Å), and is 7.6 Å thick, with its lowest 60% of atoms held and Co and Si outermost. In rev-vdW-DF2 its surface energy is 16% above that of the lowest face that was tried, (111), at chemical potentials midway between those of the film's equilibria with its two neighbouring solids. In rev-vdW-DF2's tests of this slab with Cl, CO and an adatom, a finer k-mesh than the energies' moved an energy of adsorption by up to 0.03 eV (1.8%), a wider cell (where the site was the same) by 0.02 eV (1.3%), and more held layers by 0.03 eV (1.8%), where the percentages are of those energies' mean size.", "method": "Plane-wave PAW DFT in our DFT code. rev-vdW-DF2 made the structures and vibrations, from starts that learned potentials proposed, and r²SCAN+rVV10, optB88-vdW and RPBE are single points on those structures. optB88-vdW is close kin to rev-vdW-DF2, so their agreement shows little, and RPBE has no dispersion, so it binds large fragments too weakly. A star marks what is adsorbed. Each fragment is alone in its cell on a clean face, where a film that grows is crowded and rough. Energies are electronic, with no zero-point energy unless they say so. The slab is Co30Si60, with its lowest 54 atoms held, in a cell of 1.21 nm² by 27.5 Å, with a dipole correction. Its k-mesh is 2×2 shifted for structures and 3×3 shifted for energies, which are extrapolated from a Gaussian smearing of 0.2 eV. Each energy had a search for lower electronic states. rev-vdW-DF2's also tested for a magnet, and the other methods have spin only where it found one. Wavenumbers are with the slab held still, so by the reduced mass the stretch of a bond to one of its atoms is too low, by up to about half where that atom is much the lighter. Reactants and products are each at their lowest found, and apart, from runs that aren't among those timed here. For a metal complex that any cycle doses, a whole silane, H2, O2, O3 and N2O, that is only among the forms in which it lands from the gas. Free molecules and solids were relaxed in rev-vdW-DF2 too, in cells and meshes of their own, and each method has one cutoff for them and the slab. Atoms count as bonded within 1.22 times the sum of their covalent radii plus 0.1 Å, and hollows of different stacking aren't told apart.", "search": "The learned potential PET-MAD began 36 scans and 80 guesses with the bonds half made, and refined the lowest, which it also tried at 24 other places. Another learned potential climbed from 32 copies of the lowest tops. DFT tried 2 of the lowest paths, and a lower one may exist. Moves between sites and conformers are taken to be faster than the step. One calculator jumped between all these structures, which is the likely cause of any warning on its trajectory's energy.", "known_errors": ["Against 15 barriers of small molecules on Ru, Rh, Ir and NiAl, derived from measurements (three are those of functionals that match molecular beams, one of them RPBE), the mean absolute error was 0.41 eV (46% of the mean size) in rev-vdW-DF2, 0.50 (55%) in r²SCAN+rVV10, 0.35 (39%) in optB88-vdW and 0.16 (18%) in RPBE. On average rev-vdW-DF2 put the 7 from the gas 0.56 eV (77%) too low, the 5 splittings on the surface 0.29 eV (31%) too low and the 3 recombinations 0.28 eV (22%) too high. In rev-vdW-DF2, 29 differences between them of over 0.2 eV (0.87 on average) were 58% off, and 86% had the right sign. So rev-vdW-DF2 missed our pass mark (0.2 eV and 25%, with differences under 50% off and 85% right in sign). RPBE met it. Trends between faces are barely tested. No measured case had a halogen, a precursor or a large ligand, or was on Mo or a silicide.", "A random 162 steps were searched again on PET-MAD alone, about three times as hard and from another seed. In rev-vdW-DF2 its top was over 0.1 eV lower (about 14% of a typical barrier) in 24, and that much higher in 11. Only 10 of the lower ones were converged saddles that lead to the products, and those were at most 0.5 eV lower.", "As a test of the program alone, VASP made r²SCAN+rVV10 single points on the same structures for 1099 steps of smaller fragments without spin. Its barriers differed from our DFT code's by a mean 0.004 eV (0.6% of their mean size), and by at most 0.03."], "outcome": "The top is a saddle that was converged on DFT's forces, with a negative curvature along its mode. DFT relaxations from its two sides gave the structures before and after it. Those could stop at 0.05 eV/Å, so either may be a shelf and no true minimum. It's the highest point of a path of several stages, not all of which DFT followed. The reactants are still whole on both sides of this saddle, so it only changes how they're bound. ", "top_above_the_reactants_eV": {"rev-vdW-DF2": 0.36, "r²SCAN+rVV10": 0.44, "optB88-vdW": 0.42, "RPBE": 0.67, "range": "0.31 eV, 66% of their mean size (0.08 eV without RPBE)"}, "top_above_the_free_molecule_eV": {"rev-vdW-DF2": -0.22, "r²SCAN+rVV10": -0.24, "optB88-vdW": -0.33, "RPBE": 1.28, "range": "1.61 eV, 311% of their mean size (0.11 eV without RPBE)", "signs": "differ, but only by RPBE's"}, "reaction_energy_eV": {"rev-vdW-DF2": -1.6, "r²SCAN+rVV10": -1.75, "optB88-vdW": -1.42, "RPBE": -1.22, "range": "0.53 eV, 35% of their mean size (0.33 eV without RPBE)", "signs": "agree"}, "rates": {"about": "By transition-state theory, at kT/h over the highest in free energy of the top and the two sides, with no tunnelling, diffusion or count of equivalent paths. Where two fragments meet, a constant is per site, and is to be multiplied by both coverages. The adsorbate's atoms vibrate harmonically on a rigid slab, with imaginary modes and those under 50 cm⁻¹ raised to that, which understates the entropy of what is loosely bound.", "°C": [200, 300, 400], "forward": {"rev-vdW-DF2_zero_point_change_to_the_top_eV": -0.02, "rev-vdW-DF2_prefactor_over_the_top_at_300_°C_per_s": "8.5e+11", "log10_rate_constant_per_s": {"rev-vdW-DF2": [8.3, 9.0, 9.4], "r²SCAN+rVV10": [7.5, 8.3, 8.8], "optB88-vdW": [7.7, 8.4, 9.0], "RPBE": [5.0, 6.2, 7.1], "range": [3.3, 2.8, 2.3], "range_without_RPBE": [0.8, 0.7, 0.6]}}, "backward": {"rev-vdW-DF2_zero_point_change_to_the_top_eV": 0.01, "rev-vdW-DF2_prefactor_over_the_top_at_300_°C_per_s": "8.5e+11", "log10_rate_constant_per_s": {"rev-vdW-DF2": [-9.0, -5.4, -2.8], "r²SCAN+rVV10": [-11.5, -7.4, -4.5], "optB88-vdW": [-7.7, -4.3, -1.9], "RPBE": [-8.3, -4.8, -2.3], "range": [3.8, 3.1, 2.6], "range_without_RPBE": [3.8, 3.1, 2.6]}}, "from_the_gas": {"about": "Of an ideal gas that is trapped at every collision, and then either leaves or takes this step, on 15 sites a nm².", "collisions_per_site_and_s_at_10_Pa": [4900.0, 4500.0, 4100.0], "log10_chance_per_collision": {"rev-vdW-DF2": [-3.2, -3.4, -3.5], "r²SCAN+rVV10": [-3.0, -3.2, -3.4], "optB88-vdW": [-2.1, -2.5, -2.7], "RPBE": [-19.1, -16.6, -14.7], "range": [17.0, 14.1, 12.0], "range_without_RPBE": [1.1, 0.9, 0.8]}}}, "in_rev-vdW-DF2": {"apart": {"Si2Cl6*": "no bond to the slab", "SiCl3*": "Si to 1 Co"}, "along_the_path": {"before": {"eV_against_the_top_on_the_structures_mesh": -0.3, "parting_Si2–Si5_Å": 2.37, "bonded": "no bond to the slab"}, "top": {"eV_against_the_top_on_the_structures_mesh": 0.0, "parting_Si2–Si5_Å": 2.4, "bonded": "Si to 1 Si; Cl to 1 Co (×2)"}, "after": {"eV_against_the_top_on_the_structures_mesh": -0.15, "parting_Si2–Si5_Å": 2.6, "bonded": "Cl to 1 Co (×4); Si to 1 Si"}}, "at_the_top": {"bonds_to_the_slab_Å": {"Si5–Si(s)": [2.92], "Cl7–Co(s)": [2.37], "Cl8–Co(s)": [2.37]}, "own_bonds_Å": {"Cl1–Si2": 2.07, "Si2–Cl3": 2.05, "Si2–Cl4": 2.07, "Si2–Si5": 2.4, "Si5–Cl6": 2.11, "Si5–Cl7": 2.17, "Si5–Cl8": 2.17}, "bader_charge_e": -0.32, "bader_charges_e": {"Cl1": -0.73, "Si2": 2.08, "Cl3": -0.7, "Cl4": -0.73, "Si5": 1.77, "Cl6": -0.71, "Cl7": -0.66, "Cl8": -0.66}, "work_function_eV": {"clean": 5.09, "with_it": 5.21}, "d_band_centre_of_the_bonded_atoms_when_clean_eV": -1.17, "largest_move_of_a_slab_atom_Å": 0.2, "wavenumbers_cm-1": "22i 22 39 49 55 62 73 85 92 103 128 138 174 176 187 231 234 265 378 422 432 508 524 560", "structure_Å": "Cl1 0.00 0.00 3.02; Si2 1.45 -1.29 3.74; Cl3 1.19 -1.38 5.77; Cl4 1.13 -3.20 3.02; Si5 3.61 -0.53 3.02; Cl6 4.37 -0.26 4.97; Cl7 5.19 -1.92 2.47; Cl8 3.97 1.54 2.47; Si(s) 3.26 -0.66 0.12; Co(s) 5.28 -1.95 0.11; Co(s) 4.02 1.62 0.10"}}, "notes": ["Si2Cl6* is taken as it lands from the gas, with no full bond from its Si to the slab. A form with one may be much lower, and may be the one in which it lands on another face.", "In RPBE the reactant lies above the free molecule at this structure, so that method's rates here mean little."], "run_times": ["a search for a fragment's poses with the learned potential PET-MAD (98 atoms): 923 s on 16 vCPUs (AMD EPYC).", "a search for a step's saddles with the learned potential PET-MAD (98 atoms): 7,943 s on 16 vCPUs (Intel Xeon).", "rev-vdW-DF2 search for a saddle and its ends in our DFT code, with the learned potential PET-MAD choosing the steps (98 atoms): 2,384 s on 16 vCPUs (AMD EPYC).", "rev-vdW-DF2 relaxation of a slab in our DFT code (90 atoms): 25 s on 16 vCPUs (AMD EPYC).", "rev-vdW-DF2 single point on a slab in our DFT code, with a search for lower electronic states, 3 runs (90 to 98 atoms): 54 to 509 s each on 16 vCPUs (Intel Xeon).", "r²SCAN+rVV10 single point on a slab in our DFT code, with a search for lower electronic states, 2 runs (90 to 98 atoms): 162 to 262 s each on 16 vCPUs (AMD EPYC, Intel Xeon).", "optB88-vdW single point on a slab in our DFT code, with a search for lower electronic states, 2 runs (90 to 98 atoms): 86 to 109 s each on 16 vCPUs (AMD EPYC).", "RPBE single point on a slab in our DFT code, with a search for lower electronic states, 2 runs (90 to 98 atoms): 65 to 74 s each on 16 vCPUs (AMD EPYC, Intel Xeon).", "searches for saddles and their ends with a learned potential, and not DFT (98 atoms): 20 s on one shared H100.", "rev-vdW-DF2 force constants of an adsorbate by finite differences in our DFT code, 2 runs (98 atoms): 644 to 1,040 s each on 16 vCPUs (Intel Xeon)."]}